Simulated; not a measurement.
{"formula": "Na2In3Ge", "space_group": "Cm", "property": "electric field gradients and quadrupole couplings", "method": {"name": "r²SCAN", "program": "dft", "known_error": "In our tests on 74 crystals, 83 quadrupole couplings of various elements lay typically 10% from the measured ones, and within 25% four times in five, though small ones can be far off."}, "notes": ["The gradients are for atoms at rest. Vzz is the tensor's principal value of largest size. A coupling is the size of eQVzz/h, for the isotope's tabulated quadrupole moment Q (Stone, IAEA, INDC(NDS)-0833, 2021). A site's number counts its element's sites in the structure's order.", "Spin–orbit coupling is left out, which can move the gradients at and beside In. In our tests it moved some heavy elements' by next to nothing, and Bi's in Bi₂Se₃ by over half."], "caution": "Some of these results are doubtful; see the notes after them.", "values": {"sites": {"Na1": {"Vzz_1e21_V_per_m2": 0.33, "asymmetry": 0.58, "isotope": "23Na", "quadrupole_coupling_size_MHz": 0.824, "highest_NQR_line_MHz": 0.435}, "Na2": {"Vzz_1e21_V_per_m2": 0.39, "asymmetry": 0.81, "isotope": "23Na", "quadrupole_coupling_size_MHz": 0.97, "highest_NQR_line_MHz": 0.535}, "In1": {"Vzz_1e21_V_per_m2": -4.7, "asymmetry": 0.63, "Vzz_axis": "at 61° to its shortest bond (to Ge)", "isotope": "115In", "quadrupole_coupling_size_MHz": 87.8, "highest_NQR_line_MHz": 14.1}, "In2": {"Vzz_1e21_V_per_m2": -4.09, "asymmetry": 0.89, "Vzz_axis": "towards a neighbouring Ge", "isotope": "115In", "quadrupole_coupling_size_MHz": 76.3, "highest_NQR_line_MHz": 11.9}, "In3": {"Vzz_1e21_V_per_m2": -7.21, "asymmetry": 0.04, "Vzz_axis": "at 66° to its shortest bond (to Ge)", "isotope": "115In", "quadrupole_coupling_size_MHz": 135, "highest_NQR_line_MHz": 22.4}, "Ge": {"Vzz_1e21_V_per_m2": -1.26, "asymmetry": 0.13, "isotope": "73Ge", "quadrupole_coupling_size_MHz": 5.96, "highest_NQR_line_MHz": 0.992}}}, "structure": {"cell": {"a": 11.125, "b": 4.601, "c": 7.944, "beta": 130.24}, "sites": [["Na", "2a", 0, 0, 0], ["Na", "2a", 0.1516, 0, 0.6637], ["In", "2a", 0.4074, 0, 0.2414], ["In", "2a", 0.4328, 0, 0.6351], ["In", "2a", 0.7318, 0, 0.3967], ["Ge", "2a", 0.7244, 0, 0.0327]], "relaxed_in": "r²SCAN", "starting_structure": "a calculated one from the Alexandria database"}, "ground_state": {"method": "r²SCAN", "program": "dft", "energy_above_hull_meV_per_atom": 25, "magnetic_order": "none"}, "notes_on_the_results": {"notes": ["By Löwdin's projections, In1's p orbital along the axis of Vzz holds 0.76 electrons, and the two across it 0.65 each on average; In2's p orbital along the axis of Vzz holds 0.74 electrons, and the two across it 0.81 each on average; In3's p orbital along the axis of Vzz holds 0.80 electrons, and the two across it 0.65 each on average. These counts move charge from anions to cations, so they compare only between sites with like neighbours, and to about 0.03 electron. In our tests an imbalance of under 0.2 electron followed the gradient poorly.", "At Na1, Na2 and Ge, a coarser mesh of k-points may change the gradient by up to a quarter, or by 0.04 × 10²¹ V/m² where it is small.", "Where the asymmetry is near 1, Vzz's sign and axis say little."]}, "run_times": {"this_property": ["r²SCAN single point with electric field gradients, 2 runs (6 atoms): 11 s (1,323 k-points) and 71 s (2,640 k-points) on 16 vCPUs.", "r²SCAN single point (6 atoms, 648 k-points): 57 s on 4 vCPUs (Intel Xeon).", "Together these used 26 vCPU-minutes."]}}